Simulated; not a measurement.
{"material": "amorphous Sn₀.₉Zr₀.₁O₂ on monolayer MoSe₂", "family": "amorphous insulators on monolayer channels", "design": {"channel": "MoSe2", "host": "Sn", "guest": "Zr", "share": 0.1, "nitrogen": 0}, "what": "one periodic stack of amorphous Sn₀.₉Zr₀.₁O₂ and monolayer MoSe₂, with two interfaces", "formula": "Mo12Sn39Zr4H8O90Se24", "method": "A stack is periodic, with one perfect trigonal prismatic sheet of 12 formula units between the two faces of a film of the insulator. The film was melted and quenched alone by the learned potential PET-MAD, with every mass set to 25 u, and four hydrogens on each face, which extra anions balance (two H₂O in an oxide). Restraints kept it within 21 Å, the anions apart, and each hydrogen on an anion near its face. That potential, with D3's dispersion, laid the sheet on the film and set the stack's height. Then r²SCAN+rVV10 relaxed its atoms for up to about eight steps at Γ, and r²SCAN at one other k-point lined up the sheet and the film's middle by the potentials at their atoms. The insulator's edges are medians over 6 cells of the glass alone, which PET-MAD quenched and r²SCAN relaxed. They are from PBE0 with 1/ε∞ of exact exchange, in one snapshot of PET-MAD's zero-point and 300 K vibrations. The sheet is cut from the 2H crystal, as r²SCAN+rVV10 relaxes that. Its edges are the free sheet's in HSE06, each moved as spin–orbit coupling moves r²SCAN's. The code is our DFT code, but for the crystal, the spin–orbit shifts and the glass's ε∞, which are VASP's.", "check_against_measurements": {"summary": "This method failed its check, against 20 barriers for holes by photoemission on MoS₂ and WS₂ of one or more layers. A change of insulator was 1.31 eV off (root mean square), where 0.5 was allowed and predicting no change gives 1.28. The values were 1.0 eV off, and the worst, one each of TiO₂ and ZnO, 2.5 eV. Three changes of channel on silica were 0.95 eV off, against 0.57. Six conduction edges by internal photoemission were from 0.4 eV too low to 1.4 eV too high. These figures are from before hydrogen was tethered to the anions in the melt. The channel's gap, which the barrier for electrons subtracts, is unchecked, as are the density, the permittivity and the bonds.", "properties": {}}, "caveats": ["The barriers rest on the dipoles of the film's faces, which the potential and the assumed amount of hydrogen set, and the standard errors leave that out. The potential feels no long-range field, and nothing keeps a film unpolarised. So a stack's barriers are for the film's middle, between faces whose own can differ by 2 eV. An insulator that is grown on a sheet may meet it quite differently, and its screening of the sheet's gap isn't included.", "A stack has a gap if r²SCAN gives it over 0.3 eV at its one k-point. The others are averaged in, and the mean is unsound if they are the majority.", "By our own rule, a cell is partly crystallised if its cations' strongest Bragg peak is over half a perfect crystal's. Glassy ones have 0.15 to 0.4 of it, and some lie between.", "The hybrid's gaps of these glasses can miss those of real films by about 2 eV either way. Silica's is 9.9 eV against a measured 8.9 (Afanas'ev and Stesmans, 2000).", "The quick quench leaves defects in some films, such as molecules of water, or silicon with under four anions."], "this_stack": {"electron_barrier_ev": -1.722, "hole_barrier_ev": 3.41, "r2scan_gap_at_one_k_point_ev": 0.186}, "mean_of_all_stacks": {"electron_barrier_ev": -1.547, "hole_barrier_ev": 3.233, "percent_with_a_gap": 62.5}, "partly_crystallised": false, "strongest_bragg_peak_of_the_cations": 0.349, "closest_pair_across_without_hydrogen": {"atoms": "Se–O", "angstrom": 2.77}, "hydrogens_on_no_anion": 0, "quench_ps": 14.7, "structure_from_learned_potential": {"lattice_angstrom": [[11.46, 0.0, 0.0], [-5.73, 9.924, 0.0], [0.0, 0.0, 25.98]], "sites_fractional": [["Mo", 0.1725, 0.6661, 0.0576], ["Se", 0.839, 0.3318, 0.9933], ["Se", 0.8367, 0.3323, 0.121], ["Mo", 0.3385, 0.9985, 0.0578], ["Se", 0.0065, 0.6675, 0.9933], ["Se", 0.005, 0.6654, 0.1207], ["Mo", 0.17, 0.1641, 0.0599], ["Se", 0.8397, 0.8338, 0.9936], ["Se", 0.8373, 0.8332, 0.1209], ["Mo", 0.3378, 0.4983, 0.0587], ["Se", 0.006, 0.1658, 0.9949], ["Se", 0.0025, 0.1654, 0.1224], ["Mo", 0.5049, 0.8326, 0.0577], ["Se", 0.1719, 0.4982, 0.9945], ["Se", 0.1715, 0.4995, 0.122], ["Mo", 0.5044, 0.3317, 0.0572], ["Se", 0.1715, 0.0001, 0.9947], ["Se", 0.1717, 0.9971, 0.1226], ["Mo", 0.6726, 0.667, 0.0568], ["Se", 0.3329, 0.3281, 0.9967], ["Se", 0.3403, 0.333, 0.1227], ["Mo", 0.8375, 0.9993, 0.0577], ["Se", 0.5035, 0.6648, 0.9943], ["Se", 0.5065, 0.6663, 0.1217], ["Mo", 0.6714, 0.165, 0.0569], ["Se", 0.3385, 0.8325, 0.9939], ["Se", 0.3383, 0.8321, 0.1216], ["Mo", 0.8397, 0.4992, 0.0566], ["Se", 0.5038, 0.165, 0.9933], ["Se", 0.5061, 0.1666, 0.1203], ["Mo", 0.0051, 0.833, 0.0579], ["Se", 0.6726, 0.4989, 0.9936], ["Se", 0.6725, 0.4998, 0.1187], ["Mo", 0.0044, 0.3321, 0.0581], ["Se", 0.6712, 0.9981, 0.9933], ["Se", 0.6709, 0.9993, 0.1213], ["O", 0.8733, 0.5091, 0.8043], ["O", 0.5932, 0.9291, 0.3799], ["O", 0.8113, 0.0112, 0.6187], ["O", 0.1871, 0.1922, 0.4119], ["O", 0.7858, 0.5452, 0.7004], ["O", 0.2692, 0.6222, 0.7508], ["O", 0.2442, 0.3868, 0.4946], ["O", 0.7737, 0.4003, 0.576], ["O", 0.333, 0.8951, 0.6864], ["Sn", 0.6156, 0.732, 0.8331], ["O", 0.2719, 0.0411, 0.7529], ["Sn", 0.7893, 0.738, 0.2762], ["Sn", 0.443, 0.9341, 0.4162], ["O", 0.2835, 0.1438, 0.5741], ["O", 0.2979, 0.8819, 0.5783], ["O", 0.5324, 0.3179, 0.4467], ["O", 0.2145, 0.4976, 0.402], ["Sn", 0.2788, 0.3062, 0.5609], ["Sn", 0.9222, 0.9604, 0.7723], ["Sn", 0.5704, 0.6011, 0.3719], ["Sn", 0.1673, 0.6735, 0.5692], ["O", 0.5762, 0.064, 0.6561], ["O", 0.926, 0.3014, 0.6652], ["Sn", 0.3203, 0.0293, 0.5289], ["O", 0.0146, 0.6363, 0.3959], ["O", 0.0508, 0.1335, 0.4958], ["O", 0.8453, 0.8834, 0.5438], ["Sn", 0.7722, 0.1198, 0.6683], ["Sn", 0.7888, 0.5661, 0.6207], ["Sn", 0.714, 0.3311, 0.7993], ["O", 0.4725, 0.9731, 0.7691], ["Sn", 0.5741, 0.4027, 0.704], ["Sn", 0.4494, 0.0864, 0.7128], ["O", 0.5817, 0.4089, 0.2159], ["Sn", 0.9075, 0.3978, 0.5269], ["O", 0.9339, 0.6983, 0.3139], ["Zr", 0.3777, 0.2237, 0.3926], ["Sn", 0.089, 0.0086, 0.4533], ["O", 0.611, 0.3135, 0.8674], ["Sn", 0.2663, 0.4799, 0.3252], ["Sn", 0.413, 0.572, 0.4982], ["O", 0.7306, 0.1757, 0.8218], ["O", 0.6836, 0.8175, 0.2489], ["O", 0.8022, 0.3052, 0.3676], ["O", 0.4593, 0.6714, 0.331], ["O", 0.9919, 0.837, 0.8052], ["O", 0.4922, 0.9499, 0.2796], ["Zr", 0.4417, 0.34, 0.8428], ["O", 0.2328, 0.8354, 0.8268], ["Sn", 0.4321, 0.863, 0.6278], ["O", 0.5652, 0.7815, 0.7647], ["O", 0.7402, 0.7231, 0.6389], ["O", 0.5962, 0.4263, 0.6287], ["Sn", 0.697, 0.3756, 0.4014], ["Sn", 0.3774, 0.0329, 0.2963], ["O", 0.0804, 0.7132, 0.724], ["Sn", 0.1251, 0.7037, 0.3288], ["Sn", 0.3412, 0.5026, 0.7562], ["Sn", 0.9939, 0.0842, 0.3377], ["Sn", 0.2069, 0.1774, 0.7311], ["O", 0.5329, 0.6545, 0.4401], ["O", 0.6448, 0.1132, 0.4445], ["O", 0.7237, 0.5632, 0.403], ["O", 0.7088, 0.685, 0.8846], ["O", 0.6353, 0.2566, 0.7263], ["O", 0.3275, 0.1466, 0.8613], ["O", 0.424, 0.9418, 0.4908], ["Sn", 0.9138, 0.6641, 0.7595], ["O", 0.5864, 0.4093, 0.7836], ["Sn", 0.6189, 0.3883, 0.5236], ["O", 0.773, 0.0258, 0.7323], ["O", 0.013, 0.4016, 0.4639], ["Sn", 0.1438, 0.6057, 0.4431], ["O", 0.4658, 0.4226, 0.5287], ["Sn", 0.8945, 0.7364, 0.3858], ["O", 0.1122, 0.9153, 0.5189], ["O", 0.7899, 0.7574, 0.751], ["Sn", 0.6738, 0.8118, 0.5869], ["Sn", 0.1898, 0.9827, 0.8235], ["Sn", 0.9298, 0.0854, 0.556], ["O", 0.5687, 0.8113, 0.6539], ["O", 0.9736, 0.9546, 0.2777], ["O", 0.0321, 0.9487, 0.3785], ["O", 0.3317, 0.4193, 0.2662], ["O", 0.4381, 0.1686, 0.2392], ["O", 0.2742, 0.6481, 0.5027], ["O", 0.0986, 0.0962, 0.805], ["O", 0.2986, 0.4483, 0.6084], ["O", 0.0841, 0.2189, 0.5957], ["O", 0.558, 0.3168, 0.3445], ["O", 0.1939, 0.3538, 0.7081], ["O", 0.8253, 0.1853, 0.5347], ["Sn", 0.7613, 0.1217, 0.3839], ["Sn", 0.6423, 0.7326, 0.703], ["O", 0.0563, 0.4672, 0.5806], ["O", 0.9182, 0.8086, 0.4568], ["O", 0.7795, 0.9325, 0.8249], ["O", 0.0236, 0.0445, 0.7063], ["O", 0.5023, 0.5384, 0.7112], ["Zr", 0.5928, 0.8632, 0.3029], ["O", 0.5074, 0.6763, 0.5576], ["O", 0.0953, 0.2863, 0.3406], ["Sn", 0.1064, 0.3044, 0.432], ["O", 0.7711, 0.3991, 0.4766], ["O", 0.4742, 0.4436, 0.9093], ["O", 0.6239, 0.5593, 0.3005], ["O", 0.4234, 0.0613, 0.3721], ["O", 0.27, 0.7693, 0.3956], ["O", 0.8014, 0.0454, 0.3199], ["O", 0.8309, 0.67, 0.2123], ["Sn", 0.9324, 0.7477, 0.5279], ["O", 0.9272, 0.1274, 0.4108], ["O", 0.4484, 0.5494, 0.8245], ["O", 0.5393, 0.8545, 0.8585], ["O", 0.2905, 0.0706, 0.4549], ["O", 0.0339, 0.6296, 0.5069], ["Sn", 0.6198, 0.0784, 0.5194], ["O", 0.1985, 0.8714, 0.2893], ["O", 0.5285, 0.1799, 0.5403], ["O", 0.3098, 0.1649, 0.3172], ["O", 0.5822, 0.933, 0.5683], ["Sn", 0.1177, 0.3824, 0.6397], ["O", 0.7436, 0.6005, 0.5434], ["O", 0.9832, 0.6946, 0.597], ["O", 0.754, 0.7816, 0.3528], ["O", 0.393, 0.2299, 0.6922], ["O", 0.1661, 0.573, 0.2993], ["O", 0.3991, 0.4163, 0.366], ["Zr", 0.4669, 0.3625, 0.2806], ["O", 0.3165, 0.3241, 0.7831], ["Sn", 0.262, 0.7893, 0.7554], ["Sn", 0.6456, 0.9906, 0.7934], ["O", 0.2764, 0.672, 0.627], ["H", 0.0502, 0.9396, 0.2803], ["H", 0.6598, 0.4983, 0.2163], ["H", 0.891, 0.6374, 0.2221], ["H", 0.5157, 0.1869, 0.2187], ["H", 0.5924, 0.2332, 0.8859], ["H", 0.5745, 0.8966, 0.8915], ["H", 0.6446, 0.5953, 0.8975], ["H", 0.4313, 0.4978, 0.9085]]}, "structure_after_r2scan": {"lattice_angstrom": [[11.46, 0.0, 0.0], [-5.73, 9.924, 0.0], [0.0, 0.0, 25.98]], "sites_fractional": [["Mo", 0.1928, 0.6488, 0.0563], ["Se", 0.8602, 0.315, 0.9912], ["Se", 0.859, 0.316, 0.1193], ["Mo", 0.3587, 0.9818, 0.0564], ["Se", 0.0276, 0.6503, 0.9915], ["Se", 0.0247, 0.6479, 0.1198], ["Mo", 0.1904, 0.1466, 0.0577], ["Se", 0.8605, 0.8168, 0.9915], ["Se", 0.8589, 0.8178, 0.1191], ["Mo", 0.3588, 0.4813, 0.0571], ["Se", 0.0272, 0.1491, 0.9922], ["Se", 0.0235, 0.1483, 0.1207], ["Mo", 0.5252, 0.8162, 0.0568], ["Se", 0.1936, 0.4823, 0.9924], ["Se", 0.1919, 0.4818, 0.1206], ["Mo", 0.5254, 0.3159, 0.0557], ["Se", 0.1919, 0.9823, 0.9926], ["Se", 0.1916, 0.9799, 0.1211], ["Mo", 0.6938, 0.65, 0.0553], ["Se", 0.3537, 0.3107, 0.9944], ["Se", 0.3595, 0.3146, 0.1212], ["Mo", 0.8589, 0.983, 0.0554], ["Se", 0.5248, 0.6505, 0.9934], ["Se", 0.5275, 0.649, 0.1207], ["Mo", 0.6929, 0.149, 0.0553], ["Se", 0.3589, 0.8157, 0.9924], ["Se", 0.3586, 0.8154, 0.1208], ["Mo", 0.8604, 0.4825, 0.0546], ["Se", 0.5248, 0.1485, 0.9918], ["Se", 0.5274, 0.15, 0.1193], ["Mo", 0.0254, 0.8155, 0.0561], ["Se", 0.6927, 0.4823, 0.9912], ["Se", 0.6951, 0.483, 0.1177], ["Mo", 0.026, 0.3154, 0.056], ["Se", 0.6908, 0.9811, 0.9916], ["Se", 0.693, 0.9835, 0.12], ["O", 0.8666, 0.5098, 0.8034], ["O", 0.5884, 0.9341, 0.3814], ["O", 0.8049, 0.0159, 0.6195], ["O", 0.1874, 0.2021, 0.4164], ["O", 0.7803, 0.5472, 0.7], ["O", 0.2662, 0.6265, 0.7507], ["O", 0.2346, 0.3922, 0.4972], ["O", 0.7677, 0.4038, 0.5772], ["O", 0.3247, 0.8992, 0.6864], ["Sn", 0.6107, 0.7326, 0.8341], ["O", 0.2719, 0.0492, 0.755], ["Sn", 0.7819, 0.7411, 0.2765], ["Sn", 0.4364, 0.9395, 0.4163], ["O", 0.2798, 0.1499, 0.5738], ["O", 0.292, 0.8863, 0.5784], ["O", 0.5259, 0.3215, 0.448], ["O", 0.2092, 0.502, 0.4037], ["Sn", 0.275, 0.3127, 0.5623], ["Sn", 0.9184, 0.9625, 0.7717], ["Sn", 0.5643, 0.6072, 0.373], ["Sn", 0.1601, 0.6777, 0.5698], ["O", 0.5684, 0.0675, 0.6556], ["O", 0.9199, 0.3048, 0.6655], ["Sn", 0.315, 0.0334, 0.5289], ["O", 0.0073, 0.6407, 0.3972], ["O", 0.0396, 0.1353, 0.4961], ["O", 0.8401, 0.8867, 0.5454], ["Sn", 0.7642, 0.1247, 0.6688], ["Sn", 0.7827, 0.5706, 0.6209], ["Sn", 0.7079, 0.3318, 0.7987], ["O", 0.4706, 0.9748, 0.7677], ["Sn", 0.568, 0.4046, 0.7035], ["Sn", 0.4439, 0.0893, 0.713], ["O", 0.5676, 0.4191, 0.2155], ["Sn", 0.901, 0.4022, 0.5275], ["O", 0.9277, 0.7035, 0.3152], ["Zr", 0.3727, 0.2285, 0.3931], ["Sn", 0.0843, 0.0147, 0.4542], ["O", 0.6019, 0.308, 0.8652], ["Sn", 0.2605, 0.4855, 0.3268], ["Sn", 0.4048, 0.5766, 0.4989], ["O", 0.7323, 0.1797, 0.8177], ["O", 0.6772, 0.8226, 0.2508], ["O", 0.7975, 0.3122, 0.3686], ["O", 0.4522, 0.6774, 0.3326], ["O", 0.9894, 0.8409, 0.8046], ["O", 0.4842, 0.9548, 0.2813], ["Zr", 0.4376, 0.3442, 0.8433], ["O", 0.2309, 0.8416, 0.8265], ["Sn", 0.4252, 0.8668, 0.628], ["O", 0.5607, 0.7821, 0.7654], ["O", 0.7326, 0.7259, 0.6387], ["O", 0.5891, 0.4308, 0.6283], ["Sn", 0.691, 0.3814, 0.4023], ["Sn", 0.3713, 0.0397, 0.2963], ["O", 0.0752, 0.7147, 0.725], ["Sn", 0.1171, 0.7091, 0.3299], ["Sn", 0.3359, 0.5052, 0.7567], ["Sn", 0.9852, 0.0884, 0.3376], ["Sn", 0.2023, 0.1806, 0.7316], ["O", 0.5257, 0.6597, 0.4412], ["O", 0.6409, 0.1214, 0.4452], ["O", 0.7181, 0.5693, 0.4041], ["O", 0.7212, 0.6857, 0.876], ["O", 0.6298, 0.2581, 0.7255], ["O", 0.3182, 0.1518, 0.8624], ["O", 0.42, 0.9459, 0.4912], ["Sn", 0.908, 0.6666, 0.7598], ["O", 0.5799, 0.4087, 0.7829], ["Sn", 0.6127, 0.3926, 0.5245], ["O", 0.7656, 0.0246, 0.7307], ["O", 0.0059, 0.4063, 0.4644], ["Sn", 0.1369, 0.6103, 0.4437], ["O", 0.4601, 0.4282, 0.529], ["Sn", 0.888, 0.7427, 0.3867], ["O", 0.1065, 0.923, 0.5205], ["O", 0.7886, 0.7621, 0.7489], ["Sn", 0.6671, 0.8169, 0.5876], ["Sn", 0.1852, 0.9873, 0.825], ["Sn", 0.9239, 0.0894, 0.5574], ["O", 0.5607, 0.814, 0.6546], ["O", 0.966, 0.9589, 0.2785], ["O", 0.0255, 0.957, 0.3796], ["O", 0.3236, 0.4249, 0.2675], ["O", 0.4323, 0.1763, 0.2402], ["O", 0.2672, 0.653, 0.5033], ["O", 0.0927, 0.1002, 0.8046], ["O", 0.2947, 0.4526, 0.6107], ["O", 0.0792, 0.2233, 0.5966], ["O", 0.5529, 0.3232, 0.3455], ["O", 0.1873, 0.357, 0.7089], ["O", 0.8197, 0.1899, 0.5354], ["Sn", 0.7551, 0.1281, 0.3844], ["Sn", 0.6368, 0.7361, 0.7031], ["O", 0.0509, 0.4712, 0.5809], ["O", 0.9147, 0.8141, 0.4576], ["O", 0.7761, 0.9345, 0.8239], ["O", 0.0213, 0.0453, 0.7058], ["O", 0.4977, 0.5417, 0.7119], ["Zr", 0.5855, 0.8684, 0.3039], ["O", 0.5009, 0.6825, 0.5578], ["O", 0.0915, 0.2896, 0.3421], ["Sn", 0.0996, 0.3088, 0.4334], ["O", 0.7655, 0.4054, 0.4775], ["O", 0.4906, 0.4549, 0.9077], ["O", 0.6172, 0.565, 0.302], ["O", 0.421, 0.068, 0.372], ["O", 0.2632, 0.7749, 0.3967], ["O", 0.7946, 0.0527, 0.3201], ["O", 0.8212, 0.6675, 0.2141], ["Sn", 0.9274, 0.7544, 0.529], ["O", 0.9208, 0.1337, 0.4112], ["O", 0.442, 0.5513, 0.8248], ["O", 0.5366, 0.8564, 0.8587], ["O", 0.2837, 0.0681, 0.4541], ["O", 0.0279, 0.6355, 0.5075], ["Sn", 0.6145, 0.0831, 0.5197], ["O", 0.1921, 0.878, 0.2917], ["O", 0.5231, 0.1842, 0.5408], ["O", 0.3034, 0.1702, 0.3184], ["O", 0.5771, 0.9386, 0.569], ["Sn", 0.1121, 0.3867, 0.6404], ["O", 0.7387, 0.6047, 0.5436], ["O", 0.9778, 0.6994, 0.5978], ["O", 0.7486, 0.7877, 0.3541], ["O", 0.387, 0.2317, 0.6911], ["O", 0.1573, 0.5764, 0.302], ["O", 0.3936, 0.4221, 0.3668], ["Zr", 0.4607, 0.3698, 0.2808], ["O", 0.3128, 0.3276, 0.7828], ["Sn", 0.2577, 0.7931, 0.7556], ["Sn", 0.6425, 0.9914, 0.7933], ["O", 0.2698, 0.6762, 0.6275], ["H", 0.0439, 0.9456, 0.2804], ["H", 0.6507, 0.5048, 0.2136], ["H", 0.882, 0.6354, 0.2232], ["H", 0.5038, 0.1928, 0.2164], ["H", 0.5855, 0.2345, 0.8879], ["H", 0.5661, 0.8967, 0.8925], ["H", 0.6603, 0.5988, 0.8922], ["H", 0.4458, 0.506, 0.9136]]}, "definitions": "The barrier for holes is the channel's valence edge less the insulator's, and that for electrons is the insulator's conduction edge less the channel's. By our own rule, the glass's valence edge passes over one filled level for every 20 anions, which in oxides usually puts it 0.2 to 0.7 eV under the highest, and with nitrogen can put it further. Its conduction edge passes over up to as many empty levels that are spread over fewer than ten atoms.", "run_times": ["r²SCAN and HSE06 on the channel in our DFT code, 2 runs (3 to 12 atoms): 10 to 58 s each on 16 vCPUs (AMD EPYC).", "melt, quench and vibrations of the glass with PET-MAD, 6 runs (111 atoms): 1,731 to 2,697 s each on 4 vCPUs (AMD EPYC).", "r²SCAN relaxation of the glass in our DFT code, 6 runs (111 atoms): 116 to 517 s each on 16 vCPUs (AMD EPYC, Intel Xeon).", "levels of the glass in our DFT code, once with HSE06 and twice with dielectric-dependent PBE0, 6 runs (111 atoms): 345 to 764 s each on 16 vCPUs (AMD EPYC, Intel Xeon).", "melt and quench of the film with PET-MAD, 16 runs (141 atoms): 1,997 to 3,163 s each on 4 vCPUs (AMD EPYC).", "relaxation of the sheet on the film with PET-MAD and D3, 16 runs (177 atoms): 268 to 805 s each on 4 vCPUs (AMD EPYC, Intel Xeon).", "r²SCAN+rVV10 relaxation of the stack in our DFT code, 16 runs (177 atoms): 80 to 367 s each on 16 vCPUs (AMD EPYC, Intel Xeon)."]}